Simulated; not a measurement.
{"formula": "Bi2MgO5", "space_group": "Pbca", "property": "Bader charges", "method": {"name": "r²SCAN, with Bader's analysis of the density", "program": "our DFT code", "known_error": "In our tests on over 100 crystals, our DFT code's and VASP's mean charges of an element differed by 0.01 e in the median, and by about 0.3 e at most, in perchlorates, where our DFT code's match a calculation with all the electrons."}, "notes": ["Sites are numbered by element in the order of the structure's list, and are given only where an element's atoms differ by 0.05 e or more.", "A Bader charge is not an oxidation state: in a salt it's usually smaller, and in an alloy it also counts how the atoms share the space.", "Our own script averages the atoms' charges, and gives any maximum of the density on a bond between two like atoms of a non-metal or metalloid to those atoms.", "The values leave out spin–orbit coupling."], "caution": "The crystal's structure or ground state is in some doubt; see the notes after the results.", "values": {"mean_charges_e": {"Bi": 2.27, "Mg": 1.76, "O": -1.26}, "charges_of_unlike_sites_e": {"Bi1": 1.93, "Bi2": 2.62, "O1": -1.21, "O2": -1.22, "O3": -1.28, "O4": -1.23, "O5": -1.37}, "mean_basin_volumes_Å3": {"Bi": 16.3, "Mg": 5.1, "O": 14.8}}, "structure": {"cell": {"a": 5.506, "b": 16.031, "c": 10.122}, "sites": [["Bi", "8c", 0.1134, 0.2478, 0.137], ["Bi", "8c", 0.1042, 0.0648, 0.8834], ["Mg", "8c", -0.053, 0.5987, 0.1438], ["O", "8c", 0.0262, 0.6797, 0.6889], ["O", "8c", 0.1049, 0.5119, 0.7694], ["O", "8c", 0.1806, 0.6353, 0.0058], ["O", "8c", 0.1871, 0.5512, 0.4811], ["O", "8c", 0.3197, 0.1699, 0.2714]], "relaxed_in": "r²SCAN", "starting_structure": "a calculated one from the Materials Project"}, "ground_state": {"method": "r²SCAN", "program": "our DFT code", "energy_above_hull_meV_per_atom": 34, "magnetic_order": "none"}, "notes_on_the_results": {"notes": ["The remaining notes are on the crystal's structure and ground state.", "The crystal's relaxation moved far from the starting structure.", "At its size, the gap in r²SCAN is typically 20 to 40% too narrow, by our tests, and can be under half the real one."]}, "run_times": {"this_property": ["Our DFT code, r²SCAN single point with Bader charges (64 atoms, 48 k-points): 56 s on 16 vCPUs (AMD EPYC)."]}}